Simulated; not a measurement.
{"formula": "YZrSb", "space_group": "I4/mmm", "property": "electric field gradients and quadrupole couplings", "method": {"name": "r²SCAN+rVV10", "program": "dft", "known_error": "In our tests on 74 crystals, none a known magnet or with a U, 83 quadrupole couplings lay typically 10% from the measured ones, but small ones can be far off, and in four salts with nearly degenerate d orbitals Fe's Mössbauer splittings were mostly 1.6 to 3 times too large."}, "notes": ["The gradients are for atoms at rest. Vzz is the tensor's principal value of largest size. A coupling is the size of eQVzz/h, for the isotope's tabulated quadrupole moment Q (Stone, IAEA, INDC(NDS)-0833, 2021).", "Spin–orbit coupling is left out, which can move the gradients at and beside Sb. In our tests it moved some heavy elements' by next to nothing, and Bi's in Bi₂Se₃ by over half.", "The gradients are those of the magnetic state, whose order, uneven filling of the orbitals or slight distortion can give a site a gradient or an asymmetry that the structure's symmetry forbids. Where it makes a site's atoms differ, the largest is given. An NQR line leaves out the hyperfine field of that order, which would split it.", "The remaining notes are on the crystal's structure and ground state.", "A real form can lie above another if it is made at high pressure or temperature. DFT can also misrank two forms, as r²SCAN puts rutile above anatase, and hcp Co above bcc."], "caution": "Some of these results are doubtful; see the notes after them.", "values": {"sites": {"Y": {"Vzz_1e21_V_per_m2": -3.85, "asymmetry": 0.0}, "Zr": {"Vzz_1e21_V_per_m2": 0.96, "asymmetry": 0.66, "isotope": "91Zr", "quadrupole_coupling_size_MHz": 4.09, "highest_NQR_line_MHz": 1.15}, "Sb": {"Vzz_1e21_V_per_m2": 2.29, "asymmetry": 0.0, "Vzz_axis": "along c (towards a neighbouring Y)", "isotope": "121Sb", "quadrupole_coupling_size_MHz": 30.0, "highest_NQR_line_MHz": 9.01}}}, "structure": {"cell": {"a": 4.261, "c": 16.619}, "sites": [["Y", "4e", 0, 0, 0.177], ["Zr", "4c", 0, 0.5, 0], ["Sb", "4e", 0, 0, 0.3676]], "relaxed_in": "r²SCAN+rVV10", "starting_structure": "a calculated one from the Materials Project"}, "ground_state": {"method": "r²SCAN+rVV10", "program": "dft", "energy_above_hull_meV_per_atom": 14, "magnetic_order": "ferromagnetic", "kind_of_order_is_decided_in_this_method": false}, "notes_on_the_results": {"notes": ["By Löwdin's projections, Sb's p orbital along the axis of Vzz holds 1.28 electrons, and the two across it 1.28 each on average. These counts move charge from anions to cations, so they compare only between sites with like neighbours, and to about 0.03 electron. So small an imbalance says little about the gradient.", "At Y and Zr, a coarser mesh of k-points may change the gradient by up to a quarter, or by 0.04 × 10²¹ V/m² where it is small.", "The remaining notes are on the crystal's structure and ground state.", "The crystal lies 14 meV per atom above another structure of this formula, one from OQMD in space group P4/nmm.", "The magnetic order is undecided, since the lowest states are too close to rank with confidence. DFT often gives a metal weak moments that the real one lacks, so this one's may not be real."]}, "run_times": {"this_property": ["r²SCAN+rVV10 single point with electric field gradients, 2 runs (6 atoms, spin-polarised): 48 s (1,600 k-points) and 61 s (2,700 k-points) on 16 vCPUs.", "r²SCAN+rVV10 single point (6 atoms, 576 k-points, spin-polarised): 58 s on 4 vCPUs (AMD EPYC).", "Together these used 33 vCPU-minutes."]}}